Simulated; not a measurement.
{"series": "added X (2.6 per nm², or 1/3 for each (1×1) cell of the unreconstructed face), on bare Si(111), with adatoms and rest atoms (2×2)", "what_changes": "the halogen X", "about": "These values are gathered from the members' own records, and the series may have further members that aren't given here. A pair of members is compared in the methods that have both. The methods disagree on it if two put it in opposite orders, each by more than any stated margin, and it's otherwise too close to tell if one is within that margin. Signs are counted likewise. A percentage is null where the mean size is within the margin. Agreement between methods doesn't show that they're right.", "quantities": [{"quantity": "the mean energy of 1/2 X₂(g) → X(surface), in eV", "methods_and_checks": ["r²SCAN+rVV10, on the lowest structures that a search on learned potentials and DFT's relaxations found. A mean or a change counts from the starting surface. RPBE, rev-vdW-DF2 and HSE06 are single points on the r²SCAN+rVV10 structures and lattice, and of those only rev-vdW-DF2 has dispersion. The cell keeps the untreated lattice, so a modified layer can be strained. Energies have no zero-point, thermal or spin–orbit terms, and none is a barrier. Against measurements, r²SCAN+rVV10 overbound atoms on metals by a mean 12% of their bonds (28% for halogens), where RPBE erred by 5%, and its shifts of levels were off by 38%. Both missed our marks. No binding energy was checked on a semiconductor."], "members": [{"member": "F", "note": "Back bonds broken in the cell: 6. Added atoms that lie beneath a neighbour: 0. Atoms other than H, N, O, S and halogens that lie over 1.2 Å from the starting places that they best match: 2 Si (up to 3.8 Å). New bonds among the surface's own atoms: 5 Si–Si.", "r²SCAN+rVV10": -4.94, "RPBE": -4.46, "rev-vdW-DF2": -4.63, "HSE06": -4.91}, {"member": "Cl", "note": "Back bonds broken in the cell: 6. Added atoms that lie beneath a neighbour: 0. Atoms other than H, N, O, S and halogens that lie over 1.2 Å from the starting places that they best match: 2 Si (up to 3.8 Å). New bonds among the surface's own atoms: 5 Si–Si.", "r²SCAN+rVV10": -2.9, "RPBE": -2.44, "rev-vdW-DF2": -2.64, "HSE06": -2.78}, {"member": "Br", "note": "Back bonds broken in the cell: 6. Added atoms that lie beneath a neighbour: 0. Atoms other than H, N, O, S and halogens that lie over 1.2 Å from the starting places that they best match: 2 Si (up to 3.8 Å). New bonds among the surface's own atoms: 5 Si–Si.", "r²SCAN+rVV10": -2.53, "RPBE": -2.04, "rev-vdW-DF2": -2.29, "HSE06": -2.4}, {"member": "I", "note": "Back bonds broken in the cell: 6. Added atoms that lie beneath a neighbour: 0. Atoms other than H, N, O, S and halogens that lie over 1.2 Å from the starting places that they best match: 2 Si (up to 3.8 Å). New bonds among the surface's own atoms: 6 Si–Si.", "r²SCAN+rVV10": -2.09, "RPBE": -1.58, "rev-vdW-DF2": -1.89, "HSE06": -1.93}], "agreement": {"margin": 0.03, "all methods": {"on_each_member's_sign": {"agree": 4, "disagree": 0}, "on_each_pair's_order": {"agree": 6, "disagree": 0}}, "RPBE against r²SCAN+rVV10": {"on_each_member's_sign": {"agree": 4, "disagree": 0}, "on_each_pair's_order": {"agree": 6, "disagree": 0}, "mean_difference": 0.485, "mean_absolute_difference_as_percent_of_the_mean_size": 15.6, "mean_absolute_difference_in_changes_between_members_as_percent_of_their_mean_size": 1.8}, "rev-vdW-DF2 against r²SCAN+rVV10": {"on_each_member's_sign": {"agree": 4, "disagree": 0}, "on_each_pair's_order": {"agree": 6, "disagree": 0}, "mean_difference": 0.253, "mean_absolute_difference_as_percent_of_the_mean_size": 8.1, "mean_absolute_difference_in_changes_between_members_as_percent_of_their_mean_size": 3.9}, "HSE06 against r²SCAN+rVV10": {"on_each_member's_sign": {"agree": 4, "disagree": 0}, "on_each_pair's_order": {"agree": 6, "disagree": 0}, "mean_difference": 0.11, "mean_absolute_difference_as_percent_of_the_mean_size": 3.5, "mean_absolute_difference_in_changes_between_members_as_percent_of_their_mean_size": 4.5}}}, {"quantity": "the rise of the vacuum level over the slab's inside, in eV", "methods_and_checks": ["r²SCAN+rVV10, on the lowest structures that a search on learned potentials and DFT's relaxations found. A mean or a change counts from the starting surface. RPBE, rev-vdW-DF2 and HSE06 are single points on the r²SCAN+rVV10 structures and lattice, and of those only rev-vdW-DF2 has dispersion. The cell keeps the untreated lattice, so a modified layer can be strained. Energies have no zero-point, thermal or spin–orbit terms, and none is a barrier. Against measurements, r²SCAN+rVV10 overbound atoms on metals by a mean 12% of their bonds (28% for halogens), where RPBE erred by 5%, and its shifts of levels were off by 38%. Both missed our marks. No binding energy was checked on a semiconductor. A rebuilt layer's shift of levels depends on the structure that its search ended in, which all the methods share. In 76 such layers a second search moved it by a mean 22% (0.24 eV) in r²SCAN+rVV10, and by up to 2 eV, with a change of sign. It moved 78 plain overlayers' shifts by a mean 4%, and seven of those by 0.05 to 0.5 eV."], "members": [{"member": "F", "r²SCAN+rVV10": 0.4, "RPBE": 0.41, "rev-vdW-DF2": 0.42, "HSE06": 0.48}, {"member": "Cl", "r²SCAN+rVV10": 0.31, "RPBE": 0.34, "rev-vdW-DF2": 0.34, "HSE06": 0.39}, {"member": "Br", "r²SCAN+rVV10": 0.26, "RPBE": 0.27, "rev-vdW-DF2": 0.28, "HSE06": 0.34}, {"member": "I", "r²SCAN+rVV10": 0.16, "RPBE": 0.17, "rev-vdW-DF2": 0.18, "HSE06": 0.24}], "agreement": {"margin": 0.03, "all methods": {"on_each_member's_sign": {"agree": 4, "disagree": 0}, "on_each_pair's_order": {"agree": 6, "disagree": 0}}, "RPBE against r²SCAN+rVV10": {"on_each_member's_sign": {"agree": 4, "disagree": 0}, "on_each_pair's_order": {"agree": 6, "disagree": 0}, "mean_difference": 0.015, "mean_absolute_difference_as_percent_of_the_mean_size": 5.3, "mean_absolute_difference_in_changes_between_members_as_percent_of_their_mean_size": 7.8}, "rev-vdW-DF2 against r²SCAN+rVV10": {"on_each_member's_sign": {"agree": 4, "disagree": 0}, "on_each_pair's_order": {"agree": 6, "disagree": 0}, "mean_difference": 0.0225, "mean_absolute_difference_as_percent_of_the_mean_size": 8.0, "mean_absolute_difference_in_changes_between_members_as_percent_of_their_mean_size": 3.9}, "HSE06 against r²SCAN+rVV10": {"on_each_member's_sign": {"agree": 4, "disagree": 0}, "on_each_pair's_order": {"agree": 6, "disagree": 0}, "mean_difference": 0.08, "mean_absolute_difference_as_percent_of_the_mean_size": 28.3, "mean_absolute_difference_in_changes_between_members_as_percent_of_their_mean_size": 0.0}}}, {"quantity": "the energy to take off SiX(g), in eV", "methods_and_checks": ["r²SCAN+rVV10. Each value is one local removal from the lowest structure that a search found, with ligands from within 5 Å. What stays behind was only relaxed, so a value is an upper bound, and can jump by several eV between members with the atom that was within reach and how well its hole heals. All the methods share those structures, so their agreement doesn't make such a jump a trend in etching. None has been checked against a measurement. RPBE, rev-vdW-DF2 and HSE06 are single points on the r²SCAN+rVV10 structures and lattice, and of those only rev-vdW-DF2 has dispersion. The cell keeps the untreated lattice, so a modified layer can be strained. Energies have no zero-point, thermal or spin–orbit terms, and none is a barrier."], "members": [{"member": "F", "note": "Bonds cut: 3 Si–Si. It had 1 of its 1 ligand already.", "r²SCAN+rVV10": 4.71, "RPBE": 4.3, "rev-vdW-DF2": 4.59, "HSE06": 4.61}, {"member": "Cl", "note": "Bonds cut: 3 Si–Si. It had 1 of its 1 ligand already.", "r²SCAN+rVV10": 4.66, "RPBE": 4.2, "rev-vdW-DF2": 4.58, "HSE06": 4.53}, {"member": "Br", "note": "Bonds cut: 3 Si–Si. It had 1 of its 1 ligand already.", "r²SCAN+rVV10": 4.66, "RPBE": 4.19, "rev-vdW-DF2": 4.6, "HSE06": 4.51}, {"member": "I", "note": "Bonds cut: 3 Si–Si. It had 1 of its 1 ligand already.", "r²SCAN+rVV10": 4.68, "RPBE": 4.15, "rev-vdW-DF2": 4.63, "HSE06": 4.5}], "agreement": {"margin": 0.03, "all methods": {"on_each_member's_sign": {"agree": 4, "disagree": 0}, "on_each_pair's_order": {"agree": 0, "disagree": 2, "too_close_to_tell": 4}}, "RPBE against r²SCAN+rVV10": {"on_each_member's_sign": {"agree": 4, "disagree": 0}, "on_each_pair's_order": {"agree": 2, "disagree": 0, "too_close_to_tell": 4}, "mean_difference": -0.467, "mean_absolute_difference_as_percent_of_the_mean_size": 10.0, "mean_absolute_difference_in_changes_between_members_as_percent_of_their_mean_size": null}, "rev-vdW-DF2 against r²SCAN+rVV10": {"on_each_member's_sign": {"agree": 4, "disagree": 0}, "on_each_pair's_order": {"agree": 0, "disagree": 0, "too_close_to_tell": 6}, "mean_difference": -0.0775, "mean_absolute_difference_as_percent_of_the_mean_size": 1.7, "mean_absolute_difference_in_changes_between_members_as_percent_of_their_mean_size": null}, "HSE06 against r²SCAN+rVV10": {"on_each_member's_sign": {"agree": 4, "disagree": 0}, "on_each_pair's_order": {"agree": 2, "disagree": 0, "too_close_to_tell": 4}, "mean_difference": -0.14, "mean_absolute_difference_as_percent_of_the_mean_size": 3.0, "mean_absolute_difference_in_changes_between_members_as_percent_of_their_mean_size": null}}}, {"quantity": "the energy to take off SiX₂(g), in eV", "methods_and_checks": ["r²SCAN+rVV10. Each value is one local removal from the lowest structure that a search found, with ligands from within 5 Å. What stays behind was only relaxed, so a value is an upper bound, and can jump by several eV between members with the atom that was within reach and how well its hole heals. All the methods share those structures, so their agreement doesn't make such a jump a trend in etching. None has been checked against a measurement. RPBE, rev-vdW-DF2 and HSE06 are single points on the r²SCAN+rVV10 structures and lattice, and of those only rev-vdW-DF2 has dispersion. The cell keeps the untreated lattice, so a modified layer can be strained. Energies have no zero-point, thermal or spin–orbit terms, and none is a barrier."], "members": [{"member": "F", "note": "Bonds cut: 3 Si–Si and 1 Si–F. It had 1 of its 2 ligands, and took 1 from other atoms.", "r²SCAN+rVV10": 3.86, "RPBE": 3.31, "rev-vdW-DF2": 3.57, "HSE06": 3.81}, {"member": "Cl", "note": "Bonds cut: 3 Si–Si and 1 Si–Cl. It had 1 of its 2 ligands, and took 1 from other atoms.", "r²SCAN+rVV10": 4.43, "RPBE": 3.67, "rev-vdW-DF2": 4.18, "HSE06": 4.27}, {"member": "Br", "note": "Bonds cut: 3 Si–Si and 1 Si–Br. It had 1 of its 2 ligands, and took 1 from other atoms.", "r²SCAN+rVV10": 4.46, "RPBE": 3.73, "rev-vdW-DF2": 4.37, "HSE06": 4.21}, {"member": "I", "note": "Bonds cut: 3 Si–Si and 1 Si–I. It had 1 of its 2 ligands, and took 1 from other atoms.", "r²SCAN+rVV10": 4.63, "RPBE": 3.75, "rev-vdW-DF2": 4.54, "HSE06": 4.3}], "agreement": {"margin": 0.03, "all methods": {"on_each_member's_sign": {"agree": 4, "disagree": 0}, "on_each_pair's_order": {"agree": 3, "disagree": 1, "too_close_to_tell": 2}}, "RPBE against r²SCAN+rVV10": {"on_each_member's_sign": {"agree": 4, "disagree": 0}, "on_each_pair's_order": {"agree": 4, "disagree": 0, "too_close_to_tell": 2}, "mean_difference": -0.73, "mean_absolute_difference_as_percent_of_the_mean_size": 16.8, "mean_absolute_difference_in_changes_between_members_as_percent_of_their_mean_size": 43.6}, "rev-vdW-DF2 against r²SCAN+rVV10": {"on_each_member's_sign": {"agree": 4, "disagree": 0}, "on_each_pair's_order": {"agree": 5, "disagree": 0, "too_close_to_tell": 1}, "mean_difference": -0.18, "mean_absolute_difference_as_percent_of_the_mean_size": 4.1, "mean_absolute_difference_in_changes_between_members_as_percent_of_their_mean_size": 32.5}, "HSE06 against r²SCAN+rVV10": {"on_each_member's_sign": {"agree": 4, "disagree": 0}, "on_each_pair's_order": {"agree": 4, "disagree": 0, "too_close_to_tell": 2}, "mean_difference": -0.198, "mean_absolute_difference_as_percent_of_the_mean_size": 4.5, "mean_absolute_difference_in_changes_between_members_as_percent_of_their_mean_size": 39.7}}}]}